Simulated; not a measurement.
{"formula": "RbHg3Cl7", "space_group": "C2/m", "property": "electric field gradients and quadrupole couplings", "method": {"name": "r²SCAN+rVV10", "program": "dft", "known_error": "These runs use's own PAW data, which differ from the ground state's."}, "notes": ["The gradients are for atoms at rest. Vzz is the tensor's principal value of largest size. A coupling is the size of eQVzz/h, for the isotope's tabulated quadrupole moment Q (Stone, IAEA, INDC(NDS)-0833, 2021). A site's number counts its element's sites in the structure's order.", "Spin–orbit coupling is left out, which can move the gradients at and beside Hg. In our tests it moved some heavy elements' by next to nothing, and Bi's in Bi₂Se₃ by over half.", "The remaining notes are on the crystal's structure and ground state.", "The gap of a halide in r²SCAN+rVV10 is typically 25 to 35% too narrow, by our tests."], "values": {"sites": {"Rb": {"Vzz_1e21_V_per_m2": -6.14, "asymmetry": 0.06, "isotope": "87Rb", "quadrupole_coupling_size_MHz": 19.8, "highest_NQR_line_MHz": 9.92}, "Hg1": {"Vzz_1e21_V_per_m2": -50.5, "asymmetry": 0.2, "Vzz_axis": "towards a neighbouring Cl", "isotope": "201Hg", "quadrupole_coupling_size_MHz": 473, "highest_NQR_line_MHz": 238}, "Hg2": {"Vzz_1e21_V_per_m2": -44.3, "asymmetry": 0.52, "Vzz_axis": "towards a neighbouring Cl", "isotope": "201Hg", "quadrupole_coupling_size_MHz": 415, "highest_NQR_line_MHz": 217}, "Cl1": {"Vzz_1e21_V_per_m2": 12.7, "asymmetry": 0.27, "isotope": "35Cl", "quadrupole_coupling_size_MHz": 25.2, "highest_NQR_line_MHz": 12.7}, "Cl2": {"Vzz_1e21_V_per_m2": 20.5, "asymmetry": 0.02, "isotope": "35Cl", "quadrupole_coupling_size_MHz": 40.5, "highest_NQR_line_MHz": 20.2}, "Cl3": {"Vzz_1e21_V_per_m2": 19.6, "asymmetry": 0.14, "isotope": "35Cl", "quadrupole_coupling_size_MHz": 38.8, "highest_NQR_line_MHz": 19.5}}}, "structure": {"cell": {"a": 8.682, "b": 10.779, "c": 6.401, "beta": 96.56}, "sites": [["Rb", "2a", 0, 0, 0], ["Hg", "2b", 0, 0.5, 0], ["Hg", "4h", 0, 0.2619, 0.5], ["Cl", "2c", 0, 0, 0.5], ["Cl", "4i", 0.3475, 0, 0.2788], ["Cl", "8j", 0.1612, 0.282, 0.2255]], "relaxed_in": "r²SCAN+rVV10", "starting_structure": "a calculated one from the Alexandria database"}, "ground_state": {"method": "r²SCAN+rVV10", "program": "dft", "energy_above_hull_meV_per_atom": 23, "magnetic_order": "none"}, "notes_on_the_results": {"notes": ["We haven't compared a gradient at Hg1 and Hg2 with measurement, so the known error doesn't cover it."]}, "run_times": {"this_property": ["r²SCAN+rVV10 single point with electric field gradients (11 atoms, 144 k-points): 27 s on 4 vCPUs (Intel Xeon)."]}}